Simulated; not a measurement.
{"formula": "Sr2HfSe4", "space_group": "Pbam", "property": "electric field gradients and quadrupole couplings", "method": {"name": "r²SCAN+rVV10", "program": "dft", "known_error": "In our tests on 74 crystals, 83 quadrupole couplings of various elements lay typically 10% from the measured ones, and within 25% four times in five, though small ones can be far off."}, "notes": ["The gradients are for atoms at rest. Vzz is the tensor's principal value of largest size. A coupling is the size of eQVzz/h, for the isotope's tabulated quadrupole moment Q (Stone, IAEA, INDC(NDS)-0833, 2021). A site's number counts its element's sites in the structure's order.", "Spin–orbit coupling is left out, which can move the gradients at and beside Hf. In our tests it moved some heavy elements' by next to nothing, and Bi's in Bi₂Se₃ by over half.", "The remaining notes are on the crystal's structure and ground state.", "The gap in r²SCAN+rVV10 is typically 20 to 30% too narrow, by our tests."], "caution": "Some of these results are doubtful; see the notes after them.", "structure": {"cell": {"a": 7.635, "b": 12.355, "c": 4.138}, "sites": [["Sr", "4g", 0.0924, 0.3196, 0], ["Hf", "2b", 0, 0, 0.5], ["Se", "4g", 0.2235, 0.051, 0], ["Se", "4h", 0.1213, 0.8011, 0.5]], "relaxed_in": "r²SCAN+rVV10", "starting_structure": "a calculated one from the Alexandria database"}, "values": {"sites": {"Sr": {"Vzz_1e21_V_per_m2": -4.42, "asymmetry": 0.88, "isotope": "87Sr", "quadrupole_coupling_size_MHz": 32.6, "highest_NQR_line_MHz": 5.07}, "Hf": {"Vzz_1e21_V_per_m2": -20.7, "asymmetry": 0.3, "Vzz_axis": "towards a neighbouring Se", "isotope": "177Hf", "quadrupole_coupling_size_MHz": 1683, "highest_NQR_line_MHz": 357}, "Se1": {"Vzz_1e21_V_per_m2": -7.31, "asymmetry": 0.74}, "Se2": {"Vzz_1e21_V_per_m2": -2.84, "asymmetry": 0.72}}}, "ground_state": {"method": "r²SCAN+rVV10", "program": "dft", "energy_above_hull_meV_per_atom": 39, "magnetic_order": "none"}, "notes_on_the_results": {"notes": ["Where the asymmetry is near 1, Vzz's sign and axis say little."]}, "run_times": {"this_property": ["r²SCAN+rVV10 single point with electric field gradients (14 atoms, 135 k-points): 12 s on 16 vCPUs (AMD EPYC)."]}}